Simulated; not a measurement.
{"formula": "YFeO3", "space_group": "Pnma", "property": "a calculation that gave no result", "of": "the optical frequencies, with the atoms that move in each", "method": {"name": "lattice dynamics at Γ, starting from the crystal as relaxed in vdW-DF-cx", "program": "VASP 6.6.1 for the ground state", "in_general": "The harmonic frequencies at the zone centre of the primitive cell are calculated in the ground state's own method and magnetic order, for a metal or an insulator. They leave out the longitudinal shift, anharmonicity and the rest of the zone, so they can't show that a crystal is stable. Against 15 or more crystals' measurements, r²SCAN's and HSE06's highest frequency was typically 2 or 3% off, more if soft. Our DFT code gives the force constants, or VASP the forces on displaced atoms, from which our own scripts take them. The scripts impose the crystal's symmetry and the acoustic sum rule, and find the modes."}, "notes": ["Its times may leave out other runs that it had begun."], "structure": {"cell": {"a": 5.619, "b": 7.53, "c": 5.228}, "sites": [["Y", "4c", 0.0747, 0.25, 0.4806], ["Fe", "4a", 0, 0, 0], ["O", "4c", 0.4611, 0.25, 0.6119], ["O", "8d", 0.1932, 0.5569, 0.6903]], "relaxed_in": "vdW-DF-cx", "starting_structure": "a measured one from the Crystallography Open Database"}, "notes_on_the_results": {"notes": ["It was stopped before it finished."]}}